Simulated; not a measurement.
{"material": "amorphous SiO₂/largely crystalline HfO₂ with an oxide layer of 50% Ba and 50% Rb", "family": "dipole layers between amorphous silica and largely crystalline hafnia", "design": {"dopant": "Ba", "codopant": "Rb", "share": 50}, "added_cations_1e14_per_cm2": {"Ba": 3.63, "Rb": 3.63}, "method": "Learned potentials made this structure. NEP89 quenched the two films, and PET-MAD relaxed them, and then, with every mass set to 25 u, melted the middle of the stack at 5000 K, held it at 3200 K for 4.5 ps, cooled it to 1400 K in 9 ps and then to 100 K, and relaxed it. r²SCAN at 500 eV (PAW, Γ point, dipole correction) then relaxed it for up to 12 steps, towards 0.12 eV/Å. Atoms tagged 0 stayed where the potentials put them, and those tagged 2 moved as one body. The undoped stacks' and crystalline oxides' values were calculated beforehand in the DFT code, with the same PAW files. A threshold shift is the vacuum step of a blank, which is the same stack with a layer of HfO₂, less this stack's.", "check_against_measurements": "This method missed its check: for six elements, differences between mean shifts were 0.32 V off, where 0.25 was allowed and predicting no change gives 0.44. That supports a large change's direction, and not its size. The other quantities are unchecked. No measured shift was compared for Ba. No measured shift was compared for Rb.", "limits": "There is no silicon channel, gate metal or fixed charge, and the layer was put at the interface by hand. The potentials have no explicit long-range electrostatics. PET-MAD's energies favour large dipoles more than r²SCAN's do, so it probably exaggerates differences between layers. The slab's free faces can set its gap. The melt's height is fixed by an assumed volume for each oxide, which the added thickness mostly repeats.", "note": "This is one small glass. Its step scatters from glass to glass by 0.6 to 1.2 V, depending on the layer, so only the mean of many is a prediction. A state's shares are as the DFT code divides it among the atoms, and another division would give other shares.", "zero_of_the_shifts": "The blank only adds HfO₂ to HfO₂, which should shift nothing, yet its vacuum step lies 0.26 ± 0.05 V from that of the stack with no layer, for an unknown cause. So the zero of these shifts is unsure by about that much, and those from the blank were mostly more negative than the measured ones.", "threshold_shift_of_all_cells_V": {"mean": -1.64, "standard_error": 0.106, "cells": 126, "mean_from_the_stack_with_no_layer": -1.378}, "r2SCAN": {"vacuum_step_hafnia_less_silica_eV": 0.163, "slab_gap_eV": 3.328, "highest_filled_state_shares": {"O": 0.95, "Si": 0.0, "Hf": 0.04, "Rb": 0.0, "Ba": 0.01}, "lowest_empty_state_shares": {"O": 0.63, "Si": 0.32, "Hf": 0.0, "Rb": 0.03, "Ba": 0.01}, "threshold_shift_V": -1.624, "largest_force_left_eV_per_angstrom": 1.136, "dopants": {"Ba": {"effective_coordination_number": 5.51, "oxygen_bond_angstrom": 2.731, "share_of_its_oxygens_on_Si": 0.5, "share_of_its_oxygens_on_Hf": 0.5}, "Rb": {"effective_coordination_number": 5.72, "oxygen_bond_angstrom": 2.897, "share_of_its_oxygens_on_Si": 0.74, "share_of_its_oxygens_on_Hf": 0.3}}, "Si_O_Si_bridges": 43, "oxygens_on_one_Si": 9, "O_O_bonds": 0}, "structure_from_the_learned_potentials": {"cell_angstrom": [10.5, 10.5, 29.0], "elements": "O Si O O O O O O O O O O O Si Si Si O O Si Si O O O O Si Si O Si Si O Si O Si O O O O Si O Si Si O O O Si O O O O O Si O O O O O O O Si O Si O Si O O Si Si Si Si O O O Hf O O Hf Hf O O O O O O O O O O O O Hf O O O Hf O Hf O O O O O O Hf O Hf O O Hf Hf Hf O O Hf O O O Hf Hf O O O O Hf O Hf Hf O Hf O Hf O Hf O O Hf Hf O O O Hf O O O Hf Rb Ba O O Ba O O Rb O O Ba Rb Rb Ba", "tags": "01100111000100001100110111110001100100111000001010010110000111100011001111121122222111212221111211212221112211212222112211212122112221122211121211111111111111", "positions_angstrom": [[9.02, 7.674, 5.904], [9.814, 7.751, 11.11], [4.526, 8.312, 10.276], [6.569, 7.898, 8.514], [5.704, 0.952, 7.556], [3.014, 8.831, 12.289], [6.58, 8.436, 11.977], [2.32, 2.002, 9.219], [7.184, 9.766, 5.966], [5.627, 4.313, 5.338], [6.888, 3.154, 7.223], [0.026, 3.888, 12.35], [9.786, 10.264, 5.864], [10.114, 6.482, 6.242], [3.222, 9.884, 6.184], [6.782, 3.162, 5.595], [10.084, 8.97, 12.075], [2.31, 6.558, 13.75], [4.653, 4.762, 6.604], [9.652, 3.538, 5.879], [5.876, 6.178, 10.32], [0.443, 7.219, 10.029], [3.261, 10.345, 7.736], [5.712, 2.293, 9.633], [5.542, 7.465, 11.327], [1.774, 6.411, 9.649], [2.231, 9.962, 10.097], [7.847, 4.208, 14.32], [9.175, 4.836, 8.501], [6.327, 1.685, 5.104], [5.993, 0.391, 6.032], [6.946, 10.292, 9.682], [3.606, 9.457, 10.894], [0.166, 2.249, 5.737], [3.303, 5.57, 6.18], [9.504, 6.362, 11.946], [5.41, 5.811, 7.57], [2.508, 6.942, 6.596], [4.513, 0.321, 10.967], [0.027, 3.038, 13.78], [7.648, 8.91, 9.164], [2.224, 7.022, 8.189], [3.272, 8.268, 6.104], [9.987, 6.098, 7.834], [8.67, 9.215, 6.395], [1.891, 0.118, 5.563], [8.517, 8.077, 10.201], [4.352, 3.371, 7.44], [6.853, 1.334, 11.798], [10.084, 5.055, 5.432], [0.534, 0.724, 6.267], [9.491, 4.374, 10.08], [1.067, 7.062, 5.885], [10.189, 1.491, 13.478], [1.394, 3.144, 14.607], [8.748, 9.251, 8.016], [8.274, 3.358, 5.023], [9.363, 3.619, 7.462], [5.638, 2.512, 8.029], [2.82, 3.208, 11.513], [6.037, 0.874, 10.54], [2.654, 6.508, 10.989], [9.334, 4.783, 11.715], [4.597, 10.316, 5.464], [0.81, 0.624, 7.896], [6.348, 6.304, 8.77], [2.334, 3.358, 10.07], [3.058, 7.105, 12.497], [2.168, 0.381, 8.786], [7.698, 5.417, 8.765], [4.653, 6.754, 12.505], [1.802, 4.704, 9.372], [9.094, 4.326, 19.618], [8.708, 10.198, 18.248], [6.071, 9.009, 19.115], [2.042, 0.792, 23.544], [5.95, 2.138, 16.366], [9.344, 3.685, 14.759], [3.791, 7.19, 23.976], [3.791, 9.997, 23.917], [7.29, 9.999, 23.924], [7.293, 1.941, 23.975], [3.792, 4.748, 23.922], [2.147, 1.491, 17.604], [7.481, 7.899, 16.764], [10.432, 5.869, 19.695], [9.032, 4.795, 21.968], [2.564, 9.116, 18.032], [9.041, 7.516, 22.161], [9.041, 0.794, 23.547], [5.54, 10.043, 21.963], [3.466, 0.931, 19.932], [2.899, 6.573, 18.952], [3.218, 0.056, 16.681], [0.691, 0.846, 19.784], [2.042, 6.042, 23.549], [1.85, 4.068, 18.29], [9.152, 2.457, 18.802], [9.031, 10.043, 21.963], [7.234, 3.772, 20.339], [7.29, 4.75, 23.93], [5.541, 4.794, 21.968], [5.543, 0.793, 23.548], [1.884, 10.22, 15.363], [4.377, 7.799, 18.358], [7.17, 0.884, 20.42], [3.792, 1.938, 23.974], [0.292, 3.379, 22.449], [2.074, 2.336, 19.405], [1.76, 5.301, 19.872], [2.039, 4.79, 21.966], [8.224, 5.24, 18.096], [3.794, 8.628, 22.446], [2.042, 2.264, 22.157], [5.542, 7.515, 22.163], [2.039, 10.039, 21.961], [1.988, 9.724, 19.873], [5.375, 0.182, 19.956], [0.29, 9.998, 23.914], [0.293, 7.19, 23.974], [4.803, 6.57, 16.75], [4.863, 9.28, 16.813], [0.292, 8.627, 22.445], [3.836, 8.852, 20.347], [7.292, 3.384, 22.452], [9.043, 0.756, 19.858], [7.293, 7.192, 23.977], [3.792, 3.379, 22.448], [5.748, 6.274, 19.088], [6.758, 6.054, 16.947], [0.294, 1.939, 23.974], [9.04, 6.044, 23.552], [5.544, 2.266, 22.163], [0.509, 3.463, 20.396], [6.865, 9.708, 17.321], [5.543, 6.043, 23.552], [9.042, 2.267, 22.16], [0.291, 4.748, 23.92], [4.258, 1.574, 15.594], [5.522, 4.421, 19.552], [3.689, 3.697, 20.237], [2.042, 7.513, 22.159], [0.407, 8.714, 20.377], [7.291, 8.633, 22.449], [0.295, 7.993, 14.518], [2.948, 4.828, 16.049], [7.463, 5.547, 15.111], [7.266, 0.615, 15.896], [7.843, 10.139, 13.369], [5.656, 3.859, 17.562], [6.71, 3.13, 14.699], [5.356, 3.94, 12.151], [8.013, 4.389, 12.632], [5.717, 1.003, 18.069], [2.499, 1.079, 13.388], [10.014, 7.734, 17.992], [9.58, 1.199, 10.608], [10.232, 1.522, 16.551]]}, "structure_after_r2SCAN": {"cell_angstrom": [10.5, 10.5, 29.0], "elements": "O Si O O O O O O O O O O O Si Si Si O O Si Si O O O O Si Si O Si Si O Si O Si O O O O Si O Si Si O O O Si O O O O O Si O O O O O O O Si O Si O Si O O Si Si Si Si O O O Hf O O Hf Hf O O O O O O O O O O O O Hf O O O Hf O Hf O O O O O O Hf O Hf O O Hf Hf Hf O O Hf O O O Hf Hf O O O O Hf O Hf Hf O Hf O Hf O Hf O O Hf Hf O O O Hf O O O Hf Rb Ba O O Ba O O Rb O O Ba Rb Rb Ba", "tags": "01100111000100001100110111110001100100111000001010010110000111100011001111121122222111212221111211212221112211212222112211212122112221122211121211111111111111", "positions_angstrom": [[9.02, 7.674, 5.904], [9.818, 7.686, 11.07], [4.316, 8.129, 10.117], [6.569, 7.898, 8.514], [5.704, 0.952, 7.556], [3.022, 8.833, 12.203], [6.398, 8.408, 11.733], [2.278, 1.959, 9.376], [7.184, 9.766, 5.966], [5.627, 4.313, 5.338], [6.888, 3.154, 7.223], [0.8, 4.027, 11.96], [9.786, 10.264, 5.864], [10.114, 6.482, 6.242], [3.222, 9.884, 6.184], [6.782, 3.162, 5.595], [9.968, 8.924, 12.035], [2.28, 6.73, 13.822], [4.653, 4.762, 6.604], [9.652, 3.538, 5.879], [5.798, 6.086, 10.272], [0.442, 7.245, 9.949], [3.261, 10.345, 7.736], [5.83, 2.258, 9.618], [5.362, 7.378, 11.197], [1.774, 6.389, 9.638], [2.084, 9.831, 9.996], [8.795, 3.873, 14.097], [9.175, 4.836, 8.501], [6.327, 1.685, 5.104], [5.993, 0.391, 6.032], [7.054, 10.302, 9.726], [3.485, 9.35, 10.727], [0.166, 2.249, 5.737], [3.303, 5.57, 6.18], [9.641, 6.254, 11.864], [5.41, 5.811, 7.57], [2.508, 6.942, 6.596], [4.416, 0.19, 10.59], [1.119, 3.188, 13.411], [7.67, 8.888, 9.184], [2.224, 7.022, 8.189], [3.272, 8.268, 6.104], [9.987, 6.098, 7.834], [8.67, 9.215, 6.395], [1.891, 0.118, 5.563], [8.496, 7.947, 10.169], [4.352, 3.371, 7.44], [6.421, 1.145, 11.993], [10.084, 5.055, 5.432], [0.534, 0.724, 6.267], [9.691, 4.333, 9.957], [1.067, 7.062, 5.885], [11.486, 1.623, 13.105], [2.486, 3.458, 14.183], [8.748, 9.251, 8.016], [8.274, 3.358, 5.023], [9.363, 3.619, 7.462], [5.638, 2.512, 8.029], [3.488, 3.375, 11.253], [5.979, 0.804, 10.492], [2.505, 6.479, 11.066], [9.855, 4.691, 11.545], [4.597, 10.316, 5.464], [0.81, 0.624, 7.896], [6.348, 6.304, 8.77], [2.503, 3.397, 10.094], [2.989, 7.135, 12.502], [2.168, 0.381, 8.786], [7.698, 5.417, 8.765], [4.571, 6.704, 12.463], [1.906, 4.705, 9.349], [10.129, 4.058, 19.266], [9.808, 9.822, 17.974], [7.064, 8.712, 18.8], [3.072, 0.524, 23.184], [7.066, 1.862, 16.19], [10.395, 3.672, 14.437], [4.821, 6.923, 23.615], [4.821, 9.73, 23.556], [8.32, 9.732, 23.564], [8.322, 1.673, 23.614], [4.821, 4.481, 23.561], [3.4, 1.36, 17.266], [8.504, 7.595, 16.414], [11.436, 5.629, 19.378], [10.061, 4.527, 21.608], [3.676, 8.932, 17.656], [10.07, 7.249, 21.8], [10.07, 0.527, 23.186], [6.57, 9.775, 21.602], [4.484, 0.692, 19.692], [3.824, 6.369, 18.498], [4.391, -0.117, 16.347], [1.751, 0.612, 19.303], [3.071, 5.775, 23.188], [2.786, 3.86, 17.936], [10.16, 2.173, 18.454], [10.06, 9.776, 21.602], [8.278, 3.52, 19.989], [8.319, 4.483, 23.569], [6.57, 4.527, 21.607], [6.572, 0.526, 23.187], [3.012, 10.261, 15.039], [5.383, 7.569, 17.981], [8.191, 0.6, 19.976], [4.821, 1.671, 23.614], [1.322, 3.112, 22.088], [3.147, 2.123, 19.076], [2.758, 5.083, 19.523], [3.069, 4.523, 21.605], [9.296, 4.979, 17.724], [4.823, 8.361, 22.085], [3.072, 1.996, 21.796], [6.571, 7.248, 21.802], [3.068, 9.772, 21.601], [3.018, 9.489, 19.511], [6.358, -0.099, 19.64], [1.319, 9.731, 23.553], [1.322, 6.923, 23.614], [5.777, 6.307, 16.411], [5.982, 8.981, 16.375], [1.322, 8.36, 22.084], [4.85, 8.573, 19.988], [8.321, 3.116, 22.091], [10.098, 0.453, 19.521], [8.323, 6.925, 23.616], [4.822, 3.112, 22.088], [6.754, 6.026, 18.736], [7.734, 5.75, 16.669], [1.323, 1.672, 23.613], [10.07, 5.777, 23.191], [6.574, 1.999, 21.802], [1.536, 3.206, 20.034], [7.973, 9.367, 17.097], [6.572, 5.776, 23.192], [10.071, 2.0, 21.8], [1.32, 4.481, 23.559], [5.509, 1.254, 15.193], [6.556, 4.194, 19.276], [4.709, 3.474, 19.869], [3.071, 7.246, 21.798], [1.438, 8.483, 20.0], [8.321, 8.366, 22.088], [0.756, 8.872, 14.329], [3.575, 5.15, 15.8], [8.202, 5.188, 14.788], [8.381, 0.337, 15.764], [7.505, 9.78, 13.455], [6.81, 3.608, 17.311], [7.887, 2.632, 14.501], [5.929, 4.065, 12.288], [8.733, 3.914, 12.422], [6.544, 0.657, 17.74], [3.694, 1.305, 13.172], [11.104, 7.409, 17.564], [9.83, 1.052, 10.944], [11.475, 1.529, 16.253]]}, "run_times": ["melt and quench of 2 cells with the learned potential PET-MAD, 64 runs (158 atoms): 2,030 to 7,822 s each on 4 vCPUs (AMD EPYC, Intel Xeon).", "r²SCAN relaxation, 126 runs (158 atoms): 132 to 1,208 s each on 16 vCPUs (AMD EPYC, Intel Xeon).", "HSE06 single point, 4 runs (158 atoms): 403 to 913 s each on 16 vCPUs (AMD EPYC, Intel Xeon)."]}